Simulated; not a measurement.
{"material": "amorphous ZrO₂", "defect": "Cl in place of O", "method": "These results are calculated by density functional theory, in the hybrid HSE06 unless a key names another functional. The film is modelled by 6 periodic cells, with no surface, which were chosen from 12 for a low energy and a wide gap. First the learned potential PET-MAD-S 1.6 quenched them from the melt at about 70 K/ps, with springs to keep hot anions from pairing. r²SCAN then aged each by keeping whichever of over 100 local disturbances lowered it, and r²SCAN+rVV10 relaxed it to zero stress. Plain r²SCAN then relaxed its atoms once more. Each site is a random O atom of a cell. The film only relaxes about the defect, and isn't melted or annealed with it, so an impurity that was there during growth may be bonded otherwise. Our plane-wave PAW DFT code relaxed each charge at fixed volume and spin, first in r²SCAN (500 eV) from distorted starts and from the neighbouring charges' structures, and then in HSE06 (450 eV) from the best of those, at Γ. Spin–orbit coupling and zero-point motion are left out. Charged cells have Kumagai and Oba's correction, and vertical levels that of Gake et al., both in our own code, with the film's dielectric constants from perturbation theory in r²SCAN, at Γ in one to three of its cells.", "known_error": "In our tests, mostly on vacancies, H and main-group guests in oxides and nitrides, a site's thermodynamic level in HSE06 moved by 0.05 eV in VASP at the same structures (root mean square), by 0.2 in a cell four times as large, and by 0.2 with 60% more starts, which moved a mean of six sites by 0.1. Most hardly moved, and a few by 1 eV or more. Those starts moved HSE06's vertical levels by 0.4 eV, and formation energies in both HSE06 and r²SCAN by 0.2, apart from two sites in Si₃N₄. Where we compared them, HSE06's gaps of such cells lay from about 1.5 eV under measured ones (SiO₂ and AlN) to about 1 over (Nb₂O₅), so whether a level near an edge is in a real film's gap isn't settled.", "check_against_measurements": "In HSE06, eleven vertical levels in amorphous oxides were 0.9 eV from measured absorption, photoemission and detrapping energies (root mean square), which misses our bar of 0.6, though an absorption also has the attraction that these leave out. The error in a change was 1.2 eV, against 2.1 for predicting none. HSE06's thermodynamic levels in two silicate glasses failed against redox potentials in melts: under 80% of pairs were in order, and changes were worse than predicting none. A melt compensates each charge and these cells don't, and the errors follow the defect's charge, by about 1 eV for each unit.", "definitions": "A level is the Fermi level at which two relaxed charges are equal in energy, whatever barrier lies between them. A vertical level keeps the atoms of its first charge, and has no attraction between electron and hole. Each method's edges are its own highest filled and lowest empty levels of the same cell with nothing added. They can be tail states, and they and the film's own traps can lie on the miscoordinated atoms that a fast quench leaves. U is the level at which a charge gains an electron less that at which it loses one. It is given only at sites where every carrier is on or beside the defect, so its mean needn't be the difference of the mean levels. A carrier counts as spread if under about half of it lies in a sphere of 15 atoms' volume. So small a cell can't hold a shallow, hydrogen-like state. A state with no unpaired electron is spin-restricted. Each method has its own state of each charge, which is the lowest that it found, except that one with a spread carrier has to be 0.7 eV lower to count, and one with a carrier trapped elsewhere 0.5 eV. Charges that weren't tried can be lower, as the film itself can trap further carriers. A bond is any contact within 0.45 Å of the covalent radii's sum that no third atom bridges at over 80°. Formation energies have the Fermi level at the method's own valence edge, and exchange atoms with Cl₂ molecules and O₂ molecules. They leave out what the glass itself gained, where undoing the defect shows a gain. An atom's spin or share is that in its Voronoi cell.", "charges_tried": ["+1", "0", "−1"], "site": "1 of 6", "place_angstrom": [3.8, 6.16, 2.57], "bonds_of_the_O_that_was_there_in_r2scan": "Zr at 2.02, Zr at 2.10, Zr at 2.16, Zr at 2.43 Å", "the_host_cells_atoms_by_number_of_bonds_in_r2scan": {"O": {"2": 1, "3": 48, "4": 23}, "Zr": {"5": 1, "6": 12, "7": 23}}, "structure_before_relaxing_made_from_the_r2scan_host": {"lattice_angstrom": [[10.781, -0.243, 0.271], [-0.239, 11.402, 0.036], [0.272, 0.034, 10.858]], "positions_angstrom": {"O1": [11.08, 0.84, 10.55], "O2": [0.97, 1.37, 7.25], "O3": [10.12, 6.13, 8.56], "O4": [5.57, 4.63, 1.1], "O5": [1.54, 9.35, 1.35], "O6": [9.0, 8.12, 9.72], "O7": [5.75, 11.24, 7.45], "O8": [2.54, 5.81, 5.42], "O9": [9.94, 6.13, 0.72], "O10": [10.01, 3.56, 1.99], "O11": [0.52, 10.02, 9.43], "O12": [8.1, 4.27, 5.64], "O13": [11.04, 8.69, 3.85], "O14": [5.45, 4.95, 3.89], "O15": [10.36, 9.97, 7.36], "O16": [4.99, 7.62, 0.93], "O17": [-0.52, 7.84, 6.15], "O18": [5.62, 1.86, 1.36], "O19": [8.41, 4.07, 10.84], "O20": [6.07, 11.73, 3.92], "O21": [2.15, 5.17, 8.2], "O22": [10.06, 2.67, 4.63], "O23": [7.68, 6.67, 6.72], "O24": [0.89, 3.88, 10.21], "O25": [4.41, 1.62, 6.08], "O26": [2.54, 5.73, 0.32], "O27": [3.29, 10.88, 4.7], "O28": [9.12, -0.2, 4.6], "O29": [1.23, 0.35, 2.14], "O30": [2.76, -0.11, 10.47], "O31": [3.28, 3.02, 0.6], "O32": [5.83, 7.79, 3.59], "O33": [5.27, 1.02, 9.83], "O34": [-0.43, 5.56, 4.37], "O35": [0.93, 6.89, 2.11], "O36": [8.14, 5.87, 2.97], "O37": [4.39, 6.22, 8.71], "O38": [1.71, 8.08, 8.19], "O39": [9.53, 9.22, 1.45], "O40": [6.79, 6.54, 9.44], "O41": [3.18, 8.34, 5.77], "O42": [7.19, 1.91, 5.92], "O43": [7.02, 2.24, 8.62], "O44": [8.09, 4.61, 8.17], "O45": [1.83, 4.36, 2.76], "O46": [7.95, 9.43, 6.35], "O47": [5.34, 3.95, 9.29], "O48": [3.11, 2.7, 8.68], "O49": [8.62, 0.52, 7.54], "O50": [9.14, 12.41, 2.06], "O51": [3.34, 8.42, 10.37], "O52": [5.46, 3.86, 6.73], "O53": [7.6, 7.27, 0.99], "O54": [1.35, 13.51, 4.16], "O55": [4.26, 8.84, 8.1], "O56": [7.71, 1.47, 0.09], "O57": [8.6, 8.17, 4.15], "O58": [2.2, 3.26, 6.22], "O59": [4.01, -0.4, 2.04], "O60": [6.9, -1.09, 1.78], "O61": [2.76, 11.06, 7.49], "O62": [4.19, 2.66, 3.62], "O63": [8.66, 10.75, 9.94], "O64": [9.89, 2.33, 8.91], "O65": [6.35, 9.64, 9.93], "O66": [5.17, 6.74, 6.21], "O67": [7.3, 2.79, 3.3], "O68": [0.91, -0.24, 4.74], "O69": [3.38, 8.62, 3.16], "O70": [10.54, 3.9, 6.92], "O71": [5.75, 9.67, 5.21], "Zr72": [6.19, 6.28, 2.16], "Zr73": [4.95, 2.17, 7.93], "Zr74": [7.76, 9.18, 0.33], "Zr75": [7.16, 0.15, 9.12], "Zr76": [3.02, 6.83, 7.28], "Zr77": [8.75, 6.02, 10.06], "Zr78": [9.77, 7.43, 2.54], "Zr79": [0.27, 10.77, 0.55], "Zr80": [10.62, 0.96, 3.77], "Zr81": [2.57, 9.82, 9.11], "Zr82": [2.13, -1.22, 3.24], "Zr83": [5.73, 3.05, 4.8], "Zr84": [5.13, 9.99, 3.16], "Zr85": [10.4, 0.12, 8.64], "Zr86": [6.22, 5.5, 7.68], "Zr87": [3.86, 4.08, 2.33], "Zr88": [1.07, 3.33, 8.03], "Zr89": [9.64, 2.4, 0.26], "Zr90": [5.27, 7.92, 9.79], "Zr91": [7.38, -0.11, 5.74], "Zr92": [3.96, 6.89, 4.46], "Zr93": [7.01, 7.96, 5.35], "Zr94": [8.51, 2.8, 7.26], "Zr95": [2.76, 7.63, 1.37], "Zr96": [10.51, 8.19, 8.39], "Zr97": [3.4, 4.5, 9.7], "Zr98": [1.14, 4.1, 4.72], "Zr99": [0.68, 5.1, 1.08], "Zr100": [4.07, 1.07, 11.47], "Zr101": [4.12, 10.05, 6.43], "Zr102": [8.82, 4.11, 3.72], "Zr103": [6.63, 3.13, 10.69], "Zr104": [2.4, 1.22, 5.74], "Zr105": [7.3, 1.0, 2.21], "Zr106": [9.49, 5.68, 6.56], "Zr107": [9.9, 9.42, 5.4], "Cl108": [3.8, 6.16, 2.57]}}, "gap_in_hse06_ev": 5.28, "gap_in_r2scan_ev": 4.11, "levels": [{"charges": "+1/0", "above_valence_edge_in_hse06_ev": 4.63, "below_conduction_edge_in_hse06_ev": 0.65, "above_valence_edge_in_r2scan_ev": 3.77, "notes_on_hse06": ["Here a carrier lies mainly on the film's atoms beyond the defect's first neighbours at charge 0, in a trap that the film has anyway or that the defect made."]}, {"charges": "0/−1", "above_valence_edge_in_hse06_ev": 4.8, "below_conduction_edge_in_hse06_ev": 0.48, "above_valence_edge_in_r2scan_ev": 4.02, "notes_on_hse06": ["Here a carrier lies mainly on the film's atoms beyond the defect's first neighbours at charge 0 and −1, in a trap that the film has anyway or that the defect made."]}], "states_in_hse06": [{"charge": "+1", "unpaired_electrons": 0, "lowest_of_the_charges_tried_at_fermi_levels": "below 4.63 eV", "formation_energy_in_hse06_ev": -1.15, "formation_energy_in_r2scan_ev": -0.36, "correction_included_in_hse06_ev": 0.18, "bonds_of_the_added_Cl": "Zr at 2.53, Zr at 2.79, Zr at 2.80, Zr at 3.07 Å", "unpaired_electrons_tried_in_either_method": [0], "starts": {"HSE06": 1, "r²SCAN": 8}, "largest_force_ev_per_angstrom": 0.018, "relaxed_positions_of_atoms_that_moved_over_0.15_angstrom": {"O4": [5.52, 4.66, 1.28], "O5": [1.37, 9.26, 1.39], "O7": [5.77, 10.99, 7.32], "O8": [2.04, 5.75, 5.71], "O9": [10.23, 6.36, 0.66], "O12": [8.25, 4.11, 5.69], "O13": [11.21, 8.67, 4.0], "O14": [6.63, 5.11, 3.96], "O15": [10.22, 9.91, 7.35], "O16": [4.91, 7.43, 0.97], "O17": [-0.21, 7.75, 6.05], "O19": [8.42, 4.31, 10.91], "O20": [6.13, 11.63, 3.84], "O22": [10.13, 2.75, 4.49], "O23": [7.77, 6.62, 6.58], "O25": [4.33, 1.6, 6.27], "O26": [2.66, 5.64, 0.61], "O31": [3.18, 2.91, 0.63], "O32": [6.21, 8.02, 3.27], "O33": [5.16, 0.81, 9.64], "O34": [-0.3, 5.65, 4.48], "O35": [1.03, 6.85, 2.45], "O36": [8.6, 5.99, 2.72], "O38": [1.76, 7.98, 8.3], "O39": [9.47, 9.36, 1.43], "O41": [2.7, 8.25, 5.75], "O46": [7.86, 9.38, 6.17], "O56": [7.79, 1.73, 0.21], "O57": [8.76, 8.14, 4.14], "O60": [6.87, -0.99, 1.59], "O61": [2.72, 10.87, 7.39], "O62": [4.45, 3.08, 3.77], "O63": [8.52, 10.87, 9.93], "O66": [5.23, 6.91, 6.42], "O67": [7.46, 2.72, 3.3], "O69": [3.38, 8.81, 3.04], "O71": [5.63, 9.57, 5.1], "Zr72": [6.44, 6.3, 2.23], "Zr75": [7.01, 0.04, 8.94], "Zr78": [9.87, 7.6, 2.43], "Zr82": [2.22, -1.03, 3.19], "Zr83": [6.07, 3.32, 4.86], "Zr87": [3.73, 3.98, 2.25], "Zr92": [1.26, 7.19, 4.6], "Zr93": [6.9, 7.87, 5.23], "Zr98": [1.13, 3.92, 4.82], "Zr101": [4.0, 9.77, 6.31], "Zr103": [6.7, 3.3, 10.78], "Zr104": [2.43, 1.11, 5.87], "Cl108": [3.93, 6.17, 3.49]}}, {"charge": "0", "unpaired_electrons": 1, "carriers": "some trapped elsewhere in the film", "lowest_of_the_charges_tried_at_fermi_levels": "above 4.63 eV and below 4.80 eV", "formation_energy_in_hse06_ev": 3.48, "formation_energy_in_r2scan_ev": 3.41, "bonds_of_the_added_Cl": "Zr at 2.54, Zr at 2.83, Zr at 2.86, Zr at 2.93 Å", "atoms_with_most_spin": [{"atom": "Zr92", "spin": 0.47, "from_the_added_atom_angstrom": 2.9, "bonds": "O at 2.00, O at 2.17, O at 2.21, O at 2.22, O at 2.26, O at 2.28, Cl at 2.86 Å"}, {"atom": "Zr98", "spin": 0.16, "from_the_added_atom_angstrom": 3.6, "bonds": "O at 2.03, O at 2.12, O at 2.14, O at 2.16, O at 2.23, O at 2.24, O at 2.34 Å"}], "other_minima": [{"uncorrected_energy_over_this_in_hse06_ev": 0.1, "unpaired_electrons": 1}, {"uncorrected_energy_over_this_in_hse06_ev": 0.35, "unpaired_electrons": 1}], "unpaired_electrons_tried_in_either_method": [1], "starts": {"HSE06": 3, "r²SCAN": 15}, "largest_force_ev_per_angstrom": 0.022, "relaxed_positions_of_atoms_that_moved_over_0.15_angstrom": {"O4": [5.49, 4.65, 1.27], "O5": [1.39, 9.27, 1.36], "O7": [5.78, 11.02, 7.33], "O8": [1.91, 5.79, 5.89], "O9": [10.17, 6.34, 0.64], "O12": [8.23, 4.12, 5.68], "O13": [11.17, 8.66, 3.94], "O14": [6.59, 5.08, 3.94], "O16": [4.88, 7.4, 0.97], "O17": [-0.27, 7.78, 6.04], "O19": [8.38, 4.3, 10.9], "O20": [6.13, 11.62, 3.84], "O22": [10.12, 2.76, 4.46], "O23": [7.77, 6.62, 6.57], "O25": [4.34, 1.62, 6.23], "O26": [2.65, 5.63, 0.59], "O31": [3.21, 2.89, 0.59], "O32": [6.14, 7.99, 3.29], "O33": [5.17, 0.82, 9.64], "O35": [1.01, 6.85, 2.36], "O36": [8.55, 5.99, 2.71], "O41": [2.77, 8.26, 5.78], "O45": [1.74, 4.24, 2.73], "O46": [7.87, 9.37, 6.19], "O56": [7.78, 1.71, 0.2], "O60": [6.87, -1.01, 1.61], "O61": [2.72, 10.9, 7.39], "O62": [4.43, 3.07, 3.74], "O63": [8.54, 10.86, 9.92], "O66": [5.24, 6.91, 6.42], "O67": [7.45, 2.7, 3.3], "O69": [3.35, 8.78, 3.04], "O71": [5.64, 9.58, 5.11], "Zr72": [6.42, 6.29, 2.22], "Zr75": [7.03, 0.05, 8.95], "Zr78": [9.87, 7.58, 2.45], "Zr82": [2.2, -1.06, 3.19], "Zr83": [6.04, 3.3, 4.85], "Zr87": [3.69, 3.97, 2.22], "Zr92": [1.32, 7.14, 4.54], "Zr93": [6.9, 7.87, 5.24], "Zr100": [4.12, 0.99, 11.35], "Zr101": [4.0, 9.78, 6.31], "Zr103": [6.68, 3.28, 10.77], "Cl108": [3.81, 6.13, 3.55]}}, {"charge": "−1", "unpaired_electrons": 0, "carriers": "some trapped elsewhere in the film", "lowest_of_the_charges_tried_at_fermi_levels": "above 4.80 eV", "formation_energy_in_hse06_ev": 8.28, "formation_energy_in_r2scan_ev": 7.42, "correction_included_in_hse06_ev": -0.01, "bonds_of_the_added_Cl": "Zr at 2.56, Zr at 2.71, Zr at 2.72, Zr at 2.95 Å", "trapped_pairs": [{"what": "a pair of electrons", "mainly_on": [{"atom": "Zr99", "share": 0.24, "from_the_added_atom_angstrom": 4.1, "bonds": "O at 2.05, O at 2.09, O at 2.16, O at 2.21, O at 2.21, O at 2.27 Å"}, {"atom": "Zr78", "share": 0.2, "from_the_added_atom_angstrom": 5.1, "bonds": "O at 2.09, O at 2.13, O at 2.14, O at 2.20, O at 2.31, O at 2.39, O at 2.81 Å"}, {"atom": "Zr102", "share": 0.16, "from_the_added_atom_angstrom": 5.6, "bonds": "O at 2.02, O at 2.07, O at 2.14, O at 2.16, O at 2.19, O at 2.21 Å"}]}], "other_minima": [{"uncorrected_energy_over_this_in_hse06_ev": 0.06, "unpaired_electrons": 2}], "unpaired_electrons_tried_in_either_method": [0, 2], "starts": {"HSE06": 2, "r²SCAN": 25}, "largest_force_ev_per_angstrom": 0.04, "relaxed_positions_of_atoms_that_moved_over_0.15_angstrom": {"O4": [5.52, 4.69, 1.31], "O7": [5.88, 10.98, 7.38], "O8": [2.1, 5.76, 5.7], "O9": [10.22, 6.35, 0.61], "O10": [10.11, 3.43, 1.9], "O12": [8.32, 4.2, 5.54], "O13": [11.21, 8.68, 4.01], "O14": [6.44, 5.57, 4.24], "O15": [10.15, 9.88, 7.35], "O16": [4.89, 7.48, 0.98], "O17": [-0.18, 7.77, 6.07], "O18": [5.53, 1.99, 1.29], "O19": [8.43, 4.27, 10.83], "O22": [10.22, 2.75, 4.52], "O25": [4.23, 1.1, 6.56], "O26": [2.7, 5.67, 0.61], "O31": [3.12, 2.91, 0.65], "O32": [6.2, 8.17, 3.24], "O33": [5.18, 0.88, 9.66], "O34": [-0.25, 5.76, 4.43], "O35": [1.17, 6.89, 2.47], "O36": [8.32, 5.92, 2.6], "O38": [1.73, 7.94, 8.33], "O41": [2.75, 8.29, 5.77], "O44": [8.05, 4.54, 8.03], "O46": [7.83, 9.36, 6.11], "O53": [7.48, 7.35, 0.81], "O54": [1.48, 13.4, 4.19], "O56": [7.72, 1.7, 0.18], "O57": [8.75, 7.94, 4.26], "O58": [2.28, 3.11, 6.32], "O59": [3.97, -0.22, 2.03], "O60": [6.83, -0.9, 1.62], "O61": [2.37, 10.7, 7.36], "O62": [4.58, 3.2, 3.85], "O63": [8.55, 10.88, 9.96], "O66": [5.19, 6.89, 6.47], "O67": [7.48, 2.95, 3.17], "O69": [3.38, 8.85, 3.05], "O71": [5.57, 9.59, 5.15], "Zr72": [6.33, 6.38, 2.26], "Zr73": [4.91, 2.33, 7.95], "Zr77": [8.83, 6.22, 10.21], "Zr78": [9.91, 7.27, 2.59], "Zr82": [2.21, -1.03, 3.18], "Zr83": [6.28, 3.62, 4.79], "Zr87": [3.78, 3.94, 2.26], "Zr92": [1.41, 7.29, 4.61], "Zr93": [6.8, 7.79, 5.22], "Zr98": [1.22, 3.93, 4.83], "Zr100": [4.05, 1.03, 11.32], "Zr102": [9.13, 4.3, 3.51], "Zr103": [6.69, 3.33, 10.76], "Zr104": [2.3, 1.04, 5.86], "Cl108": [3.89, 6.21, 3.44]}}]}